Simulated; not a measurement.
{"formula": "Ni3Sn5Sb", "space_group": "P2/m", "property": "plasma frequency and Fermi velocity", "method": {"name": "r²SCAN", "program": "The DFT code and BoltzTraP2 26.3.1", "known_error": "In our tests on 28 metals, its plasma frequencies missed the measured ones by 13% in the median and were mostly too high, most of all in the magnets Fe and FeSn, at 1.7 and 2.6 times the measured."}, "notes": ["BoltzTraP2 interpolated the bands from 3211 irreducible k-points. The sums over the Fermi surface are at 300 K, without spin–orbit coupling. The plasma frequency is Drude's, unscreened. All electrons are taken to have one mean free path λ, which isn't calculated. Correlations that make electrons heavier are left out.", "The remaining notes are on the crystal's structure and ground state.", "r²SCAN puts grey tin, the reference for Sn, about 0.1 eV per atom too far below white tin, the metal (against the real difference in Mehl et al., arXiv:2010.07168). So a metal's formation energy can be about 0.1 eV too high for each Sn atom, as our fit to measured intermetallics also finds, with a wide scatter. That changes its energy above the hull only where elemental Sn is a competing phase."], "values": {"plasma_frequency_eV": 4.66, "rms_fermi_velocity_1e5_m_per_s": 6.55, "resistivity_times_mean_free_path_1e-16_ohm_m2": 15.7, "lowest_plasma_frequency_eV": 3.47, "highest_plasma_frequency_eV": 5.38, "resistivity_times_mean_free_path_along_best_axis_1e-16_ohm_m2": 11.8, "resistivity_times_mean_free_path_along_worst_axis_1e-16_ohm_m2": 27.1}, "structure": {"cell": {"a": 6.385, "b": 3.405, "c": 17.2, "beta": 90.9}, "sites": [["Ni", "1a", 0, 0, 0], ["Ni", "1h", 0.5, 0.5, 0.5], ["Ni", "2m", 0.0036, 0, 0.6701], ["Ni", "2n", 0.4934, 0.5, 0.8314], ["Sn", "2m", 0.3491, 0, 0.5942], ["Sn", "2m", 0.3534, 0, 0.9298], ["Sn", "2m", 0.3588, 0, 0.2638], ["Sn", "2n", 0.1461, 0.5, 0.4281], ["Sn", "2n", 0.1487, 0.5, 0.0982], ["Sb", "2n", 0.1358, 0.5, 0.7671]], "relaxed_in": "r²SCAN", "starting_structure": "a calculated one from the Alexandria database"}, "ground_state": {"method": "r²SCAN", "program": "dft", "energy_above_hull_meV_per_atom": 77, "magnetic_order": "none"}, "notes_on_the_results": {"notes": ["The plasma frequency is 5.38 eV along b, 4.90 at 11° from a and 3.47 at 11° from the normal to the ab plane, with a root mean square of 4.66. On their own k-mesh, these sums have 0.40 states per eV and atom at the Fermi level.", "The resistivity times λ is 11.8 × 10⁻¹⁶ Ω m² along b, 14.4 at 9° from a and 27.1 at 9° from the normal to the ab plane, with a harmonic mean of 15.7."]}, "run_times": {"this_property": ["r²SCAN single point with band energies, 13 runs (18 atoms, 120 k-points): from 34 s (bands at 59 k-points) to 4.8 min (bands at 420 k-points) on 16 vCPUs, summing to 24 min.", "BoltzTraP2, band interpolation and Boltzmann transport, 4 runs (18 atoms, 11 bands): from 4 s (59 irreducible k-points) to 13 s (1,140 irreducible k-points) on 4 vCPUs (AMD EPYC), summing to 32 s.", "BoltzTraP2, band interpolation and Boltzmann transport (18 atoms, 11 bands, 3,211 irreducible k-points): 35 s on 32 vCPUs (AMD EPYC).", "Together these used 6.8 vCPU-hours."]}}